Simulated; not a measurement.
{"formula": "LiLa2US6", "space_group": "P2_1/c", "property": "effective masses", "method": {"name": "r²SCAN without spin–orbit coupling or phonons, as the bare bands' conductivity masses, averaged over each edge's carriers at 300 K", "program": "The DFT code and BoltzTraP2 26.3.1"}, "notes": ["A carrier's mass is the harmonic mean over directions.", "The distance to the next band is the least at one k-point, among the states within 0.1 eV of the edge.", "The masses are averaged over magnetic domains.", "The moments are held in their order, which a real crystal may have lost at 300 K. Another order, even of nearly the same energy, can halve or double a heavy mass.", "Values are capped at 50 mₑ. A heavier mass is only rough, and the interpolation's noise can make it far too light.", "In reality an actinide's 5f bands are much changed by spin–orbit coupling and by correlation, which are left out, so the figures for any edge that is made of them are only a rough guide.", "The remaining notes are on the crystal's structure and ground state.", "A partly filled 5f shell has several states in r²SCAN, and a calculation can end in one that is up to 0.1 eV per atom above the lowest, with another gap and another ranking of the magnetic orders.", "The ground state's moments on uranium are the spins alone, without the orbital moments that spin–orbit coupling brings. The real moments on uranium, and their order, may be quite different, or they may vanish.", "r²SCAN puts the filled 5f levels of uranium too high and the empty ones too low, so the real gap may be much wider than r²SCAN's.", "With spin–orbit coupling a gap in r²SCAN is usually too narrow, so it needn't be nearer the real one than the gap without.", "r²SCAN can choose the wrong magnetic order, or give one to a crystal that really has none."], "caution": "Some of these results are doubtful; see the notes after them.", "values": {"electron_mass_mₑ": 8.1, "electron_masses_by_direction_mₑ": {"at 11° from [10−1]": 4.4, "at 23° from [101]": 13, "along b": 16}, "electron_density_of_states_mass_mₑ": 6.2, "effective_density_of_conduction_states_at_300_K_per_cm3": 3.9e+20, "distance_to_the_next_conduction_band_of_its_spin_eV": 0.0, "hole_mass_mₑ": "over 50", "hole_masses_by_direction_mₑ": {"at 5° from a": "over 50", "at 5° from the normal to the ab plane": "over 50", "along b": "over 50"}, "hole_density_of_states_mass_mₑ": 23, "effective_density_of_valence_states_at_300_K_per_cm3": 2.8e+21, "distance_to_the_next_valence_band_of_its_spin_eV": 0.0}, "structure": {"cell": {"a": 6.682, "b": 7.344, "c": 11.56, "beta": 123.26}, "sites": [["Li", "2a", 0, 0, 0], ["La", "4e", 0.2118, 0.0937, 0.7462], ["U", "2d", 0.5, 0, 0.5], ["S", "4e", 0.1235, 0.1831, 0.4414], ["S", "4e", 0.259, 0.6934, 0.4363], ["S", "4e", 0.3738, 0.04, 0.2461]], "relaxed_in": "r²SCAN", "starting_structure": "a calculated one from the Alexandria database"}, "ground_state": {"method": "r²SCAN", "program": "dft", "energy_above_hull_meV_per_atom": 12, "magnetic_order": "antiferromagnetic"}, "notes_on_the_results": {"notes": ["Holes: 100 mₑ at 5° from a, 810 at 5° from the normal to the ab plane and 1300 along b, with a harmonic mean of 250. Their density-of-states mass, with all bands and valleys, is 23.2 mₑ. Two bands of one spin meet at the edge, to within 5 meV.", "The gap of these bands, 1.39 eV, is well under HSE06's, 2.72, so their edges may be other states than the real ones, or have other shapes.", "The magnetic cell is twice as large as the crystal's primitive cell. That folds the bands, so the next band can be the same one, brought from another wavevector.", "The remaining notes are on the crystal's structure and ground state.", "The ground state's band edges weren't searched for again with spin–orbit coupling, so its gap with that may be too wide."], "on_the_method": {"known_error": "We have no test on magnets or on bands as narrow as its electrons' and holes', whose masses depend strongly on the functional, and whose real carriers often hop as small polarons."}}, "run_times": {"this_property": ["r²SCAN single point with band energies, 7 runs (40 atoms, 48 k-points, spin-polarised): from 28 s (bands at 7 k-points) to 4.9 min (bands at 160 k-points) on 16 vCPUs, summing to 20 min.", "BoltzTraP2, band interpolation and Boltzmann transport (40 atoms, 28 bands, 206 irreducible k-points): 5 s on 4 vCPUs (AMD EPYC).", "Together these used 5.4 vCPU-hours."]}}